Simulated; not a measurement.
{"formula": "KTlIn2Cl4", "space_group": "P2/m", "property": "effective masses", "method": {"name": "r²SCAN+rVV10 without spin–orbit coupling or phonons, as the bare bands' conductivity masses, averaged over each edge's carriers at 300 K", "program": "The DFT code and BoltzTraP2 26.3.1", "known_error": "In our tests against HSE06 with spin–orbit coupling, r²SCAN's mean masses were 8% off for the electrons of 12 semiconductors and 13% off for the holes of nine, which were mostly too light."}, "notes": ["A carrier's mass is the harmonic mean over directions.", "The distance to the next band is the least at one k-point, among the states within 0.1 eV of the edge.", "Spin–orbit coupling on its heavy atoms can change the masses markedly.", "Coordinates of k are in the reciprocal axes of the conventional cell.", "The remaining notes are on the crystal's structure and ground state.", "Without spin–orbit coupling, the gap in r²SCAN+rVV10 of a halide of Tl or Pb is typically about 10% too narrow.", "With spin–orbit coupling a gap in r²SCAN+rVV10 is usually too narrow, so it needn't be nearer the real one than the gap without."], "structure": {"cell": {"a": 7.739, "b": 4.439, "c": 7.764, "beta": 109.13}, "sites": [["K", "1a", 0, 0, 0], ["Tl", "1e", 0.5, 0.5, 0], ["In", "1f", 0, 0.5, 0.5], ["In", "1g", 0.5, 0, 0.5], ["Cl", "2m", 0.2446, 0, 0.7523], ["Cl", "2n", 0.2424, 0.5, 0.2441]], "relaxed_in": "r²SCAN+rVV10", "starting_structure": "a calculated one from the Alexandria database"}, "values": {"electron_mass_mₑ": 0.39, "electron_masses_by_direction_mₑ": {"along b": 0.27, "along [101]": 0.34, "along [10−1]": 0.89}, "electron_density_of_states_mass_mₑ": 0.5, "effective_density_of_conduction_states_at_300_K_per_cm3": 8.8e+18, "conduction_bottom_at": "zone-boundary point k = (0.5, 0.5, −0.5)", "distance_to_the_next_conduction_band_eV": 0.2, "hole_mass_mₑ": 0.42, "hole_masses_by_direction_mₑ": {"at 5° from a": 0.41, "along b": 0.42, "at 5° from the normal to the ab plane": 0.43}, "hole_density_of_states_mass_mₑ": 0.57, "effective_density_of_valence_states_at_300_K_per_cm3": 1.1e+19, "valence_top_at": "zone-boundary point k = (0.5, 0.5, −0.5)", "distance_to_the_next_valence_band_eV": 0.96}, "ground_state": {"method": "r²SCAN+rVV10", "program": "dft", "energy_above_hull_meV_per_atom": 86, "magnetic_order": "none"}, "run_times": {"this_property": ["r²SCAN+rVV10 single point with band energies, 6 runs (8 atoms, 36 k-points): from 7 s (bands at 212 k-points) to 15 s (bands at 320 k-points) on 16 vCPUs (Intel Xeon), summing to 67 s.", "BoltzTraP2, band interpolation and Boltzmann transport (8 atoms, 3 bands, 619 irreducible k-points): 19 s on 4 vCPUs (AMD EPYC).", "Together these used 19 vCPU-minutes."]}}